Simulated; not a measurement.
{"formula": "RhIrPd", "space_group": "Pmmn", "property": "plasma frequency and Fermi velocity", "method": {"name": "r²SCAN", "program": "The DFT code and BoltzTraP2 26.3.1", "known_error": "In our tests on 28 metals, its plasma frequencies missed the measured ones by 13% in the median and were mostly too high, most of all in the magnets Fe and FeSn, at 1.7 and 2.6 times the measured."}, "notes": ["BoltzTraP2 interpolated the bands from 14916 irreducible k-points. The sums over the Fermi surface are at 300 K, without spin–orbit coupling. The plasma frequency is Drude's, unscreened. All electrons are taken to have one mean free path λ, which isn't calculated. Correlations that make electrons heavier are left out."], "structure": {"origin_choice": 2, "cell": {"a": 2.718, "b": 3.84, "c": 8.191}, "sites": [["Rh", "2a", 0.25, 0.25, 0.2433], ["Ir", "2a", 0.25, 0.25, 0.9198], ["Pd", "2a", 0.25, 0.25, 0.5857]], "relaxed_in": "r²SCAN", "starting_structure": "a calculated one from the Alexandria database"}, "values": {"plasma_frequency_eV": 6.52, "rms_fermi_velocity_1e5_m_per_s": 4.03, "resistivity_times_mean_free_path_1e-16_ohm_m2": 5.2, "lowest_plasma_frequency_eV": 5.77, "highest_plasma_frequency_eV": 7.2, "resistivity_times_mean_free_path_along_best_axis_1e-16_ohm_m2": 4.35, "resistivity_times_mean_free_path_along_worst_axis_1e-16_ohm_m2": 5.98}, "ground_state": {"method": "r²SCAN", "program": "dft", "energy_above_hull_meV_per_atom": 52, "magnetic_order": "none"}, "notes_on_the_results": {"notes": ["The plasma frequency is 7.20 eV along a, 6.53 along c and 5.77 along b, with a root mean square of 6.52. On their own k-mesh, these sums have 1.43 states per eV and atom at the Fermi level.", "The resistivity times λ is 4.35 × 10⁻¹⁶ Ω m² along a, 5.55 along c and 5.98 along b, with a harmonic mean of 5.20."]}, "run_times": {"this_property": ["r²SCAN single point with band energies, 6 runs (6 atoms, 480 k-points): from 25 s (bands at 165 k-points) to 45 s (bands at 320 k-points) on 4 vCPUs (Intel Xeon), summing to 3.7 min.", "r²SCAN single point with band energies, 22 runs (6 atoms, 480 k-points): from 6 s to 32 s (both of those: bands at 1,192 k-points) on 16 vCPUs, summing to 5.7 min.", "BoltzTraP2, band interpolation and Boltzmann transport, 4 runs (6 atoms, 10 bands): from 8 s (165 irreducible k-points) to 56 s (2,628 irreducible k-points) on 4 vCPUs (AMD EPYC), summing to 85 s.", "BoltzTraP2, band interpolation and Boltzmann transport, 2 runs (6 atoms, 10 bands): 2.9 min (7,152 irreducible k-points) and 15 min (14,916 irreducible k-points) on 32 vCPUs.", "Together these used 11 vCPU-hours."]}}